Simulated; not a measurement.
{"formula": "RbNaCeS3", "space_group": "P2_1/m", "property": "band gap", "method": {"name": "HSE06, without phonons or spin–orbit coupling, but for the values that name the coupling", "program": "dft", "known_error": "In our three tests on gaps that end in an empty f level, HSE06 without spin–orbit coupling lay 0 to 1.1 eV above the measured optical gap."}, "notes": ["The change that spin–orbit coupling makes to the gap is from HSE06 made self-consistent with it.", "Coordinates of k are in the reciprocal axes of the conventional cell.", "The remaining notes are on the crystal's structure and ground state.", "r²SCAN leaves the 4f electron of trivalent Ce at the Fermi level, which can make an insulator a metal. A partly filled 4f shell has several states in r²SCAN, and a calculation can end in one that is up to 0.1 eV per atom above the lowest."], "caution": "The crystal's structure or ground state is in some doubt; see the notes after the results.", "structure": {"cell": {"a": 7.928, "b": 4.15, "c": 9.8, "beta": 88.04}, "sites": [["Rb", "2e", 0.0713, 0.25, 0.332], ["Na", "2e", 0.7373, 0.25, 0.0005], ["Ce", "2e", 0.4221, 0.25, 0.6856], ["S", "2e", 0.1483, 0.25, 0.8344], ["S", "2e", 0.4343, 0.25, 0.1777], ["S", "2e", 0.6884, 0.25, 0.4839]], "relaxed_in": "r²SCAN+rVV10", "starting_structure": "a calculated one from the Alexandria database"}, "values": {"band_gap_eV": 2.21, "gap_type": "indirect", "valence_top_at": "zone-boundary point k = (0, 0, 0.5)", "conduction_bottom_at": "zone-boundary point k = (0, 0.5, 0.5)", "least_direct_gap_eV": 2.33, "least_direct_gap_at": "Γ", "band_gap_with_spin_orbit_eV": 2.1, "least_direct_gap_with_spin_orbit_eV": 2.21}, "ground_state": {"method": "r²SCAN+rVV10", "program": "dft", "energy_above_hull_meV_per_atom": 61, "band_gap_eV": 1.25, "magnetic_order": "none"}, "notes_on_the_results": {"notes": ["The remaining notes are on the crystal's structure and ground state.", "Its Ce comes out tetravalent, with no moment, which is doubtful in a compound without N, O, F or Cl: in our tests Ce was trivalent in all 30 such compounds that had a gap and a measured structure, though most of their formulas ask for that. So the real crystal, if it exists, may have moments on Ce, and then a narrower gap or none, whatever the method's usual error."]}, "run_times": {"this_property": ["HSE06 single point with band energies (12 atoms, 72 k-points, bands at 5 k-points): 2.8 min on 32 vCPUs (Intel Xeon).", "HSE06 single point with band energies (12 atoms, 18 k-points, bands at 7 k-points): 96 s on 16 vCPUs (Intel Xeon).", "r²SCAN+SOC single point with band energies (12 atoms, 24 k-points, with a search for the band edges over many further k-points): 18 s on 16 vCPUs (Intel Xeon).", "HSE06+SOC single point with band energies (12 atoms, 18 k-points, bands at 2 k-points): 7.8 min on 16 vCPUs (Intel Xeon).", "r²SCAN single point, 2 runs (12 atoms): 12 s (36 k-points) and 22 s (120 k-points) on 4 vCPUs (Intel Xeon).", "r²SCAN single point with band energies (12 atoms, 36 k-points, bands at 86 k-points): 9 s on 16 vCPUs (Intel Xeon).", "r²SCAN single point with band energies (12 atoms, 36 k-points, bands at 31 k-points): 18 s on 4 vCPUs (Intel Xeon).", "Together these used 4.2 vCPU-hours."]}}